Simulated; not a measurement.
{"formula": "DyMnGe", "space_group": "Pnma", "property": "altermagnetism and spin splitting", "method": {"name": "r²SCAN", "program": "our DFT code", "known_error": "Its classing of a given order agreed with a second analysis for all 137 antiferromagnets in our tests, so it is as sure as the calculated order and structure."}, "notes": ["In the calculated order, spins are opposed in all of the Mn–Mn pairs at 3.05 Å and in none at 4.14 Å. The real crystal's pattern can be another.", "The class leaves out the moments of the 4f electrons that are held in the core, and so holds only while those have no order of their own.", "The remaining notes are on the crystal's structure and ground state.", "Dy is calculated as trivalent, with its 4f electrons held in the core, so their moment and levels are left out. Its PAW file is pslibrary's, regenerated with an added f projector that was set by agreement with VASP.", "A non-collinear magnetic order, of which none was calculated, may be lower.", "r²SCAN can give a metal moments that are too large, or that the real one lacks, and can choose the wrong order.", "r²SCAN's large moments on Mn made several metals' volumes over 5% too large in our tests."], "values": {"is_altermagnet_without_4f_moments": false, "largest_spin_moment_within_a_sphere_without_4f_moments_μB": 3.78, "best_other_order_less_best_altermagnet_meV_per_magnetic_atom": -27}, "structure": {"cell": {"a": 7.032, "b": 4.143, "c": 8.13}, "sites": [["Dy", "4c", 0.0222, 0.25, 0.1817], ["Mn", "4c", 0.1428, 0.25, 0.5614], ["Ge", "4c", 0.2737, 0.25, 0.8818]], "relaxed_in": "r²SCAN", "starting_structure": "a measured one from the Crystallography Open Database"}, "ground_state": {"method": "r²SCAN", "program": "our DFT code", "energy_above_hull_meV_per_atom": 0, "magnetic_order_without_4f_moments": "antiferromagnetic"}, "notes_on_the_results": {"notes": ["It isn't an altermagnet, since an inversion takes one spin's atoms to the other's, which makes the two spins' bands the same at every k-point. Of the orders that were searched, the best altermagnet lies 27 meV per Mn higher. That compares the best order of each sort on the structure and k-points of the search's rougher runs, and so leaves out what each gains by relaxing."]}}